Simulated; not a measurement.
{"formula": "BaPbHgO2Br2", "space_group": "Cm", "property": "relaxed structure and formation energy", "method": {"name": "r²SCAN+rVV10", "program": "dft"}, "notes": ["A learned potential took the relaxation's first steps, and DFT finished it. No distortion of lower symmetry was looked for, except any that an order of spins or orbitals brings, so the crystal may be unstable against one.", "The values with spin–orbit coupling rest on a further run, with no atom moved. All the others leave it out. In our tests on four compounds of Pb, formation energies lay 0.12 eV per atom below measured enthalpies on average without the coupling, and 0.03 below with it.", "The hull is built from a list of measured and predicted phases of these elements, in the same method. Most of those were relaxed by a learned potential and then loosely by DFT, which in a few left the potential's cell as it was.", "Without spin–orbit coupling, which lowers free atoms of Tl, Pb, Bi and Po, the cohesive energy is too high.", "A label such as O1 counts that element's sites, in the structure's order.", "Our list of phases has no other structure of this formula, so none was compared.", "The gap in r²SCAN+rVV10 is typically 20 to 30% too narrow, by our tests.", "With spin–orbit coupling a gap in r²SCAN+rVV10 is usually too narrow, so it needn't be nearer the real one than the gap without."], "values": {"formation_energy_eV_per_atom": -1.649, "energy_above_hull_meV_per_atom": 0, "cohesive_energy_eV_per_atom": 3.75, "band_gap_eV": 3.11, "gap_is_direct": false, "least_direct_gap_eV": 3.17, "density_g_per_cm3": 7.13, "volume_Å3_per_atom": 24.52, "magnetic_order": "none", "formation_energy_with_spin_orbit_eV_per_atom": -1.61, "band_gap_with_spin_orbit_eV": 2.85, "least_direct_gap_with_spin_orbit_eV": 2.95, "dimensions_of_bonding": 3, "is_polar": true, "nearest_neighbours_Å": {"Hg–O": 2.02, "Pb–O": 2.29, "Ba–O": 2.61, "Hg–Br": 3.24}, "neighbours": {"Ba": "3 O (2 at 2.61 and 1 at 2.69 Å) and 5 Br (1 at 3.38 and 4 at 3.39 Å)", "Pb": "3 O (1 at 2.29 and 2 at 2.41 Å) and 3 Br (2 at 3.47 and 1 at 3.51 Å) [2 more Br at 3.75 Å]", "Hg": "2 O at 2.02 Å (179° apart) and 4 Br (2 at 3.24 and 2 at 3.26 Å)", "O1": "1 Hg at 2.02 Å, 1 Pb at 2.29 Å (Hg–O–Pb 112°) and 2 Ba at 2.61 Å", "O2": "1 Hg at 2.02 Å, 2 Pb at 2.41 Å and 1 Ba at 2.69 Å", "Br1": "2 Hg at 3.24 Å, 2 Ba at 3.39 Å and 3 Pb (2 at 3.47 and 1 at 3.51 Å)", "Br2": "2 Hg at 3.26 Å and 3 Ba (1 at 3.38 and 2 at 3.39 Å)"}, "shortest_distances_of_other_pairs_Å": {"Pb–Hg": 3.57, "Ba–Hg": 3.82, "Ba–Pb": 3.96}, "lowest_mixture_of_other_formulas": [{"formula": "Ba2HgO2Br2", "space_group": "C2/m", "share_of_atoms": 0.5, "formation_energy_eV_per_atom": -2.222, "structure_is_from": "Alexandria"}, {"formula": "Pb2HgO2Br2", "space_group": "C2/m", "share_of_atoms": 0.5, "formation_energy_eV_per_atom": -1.058, "structure_is_from": "OQMD"}], "energy_above_that_mixture_meV_per_atom": -9}, "structure": {"cell": {"a": 11.955, "b": 4.117, "c": 8.269, "beta": 122.51}, "sites": [["Ba", "2a", 0, 0, 0], ["Pb", "2a", 0.3731, 0, 0.5222], ["Hg", "2a", 0.1763, 0, 0.7279], ["O", "2a", 0.3649, 0, 0.7928], ["O", "2a", 0.9885, 0, 0.666], ["Br", "2a", 0.6021, 0, 0.3809], ["Br", "2a", 0.7495, 0, 0.0779]], "relaxed_in": "r²SCAN+rVV10", "before_relaxation": {"source": "a calculated one from the Open Quantum Materials Database", "space_group": "Cm", "cell": {"a": 12.159, "b": 4.17, "c": 8.217, "beta": 121.87}, "sites": [["Ba", "2a", 0, 0, 0], ["Pb", "2a", 0.3756, 0, 0.5165], ["Hg", "2a", 0.1782, 0, 0.7262], ["O", "2a", 0.3674, 0, 0.7939], ["O", "2a", 0.9891, 0, 0.6587], ["Br", "2a", 0.6026, 0, 0.3801], ["Br", "2a", 0.7469, 0, 0.0753]]}}, "notes_on_the_results": {"notes": ["Through its 3 O and 5 Br, Ba shares faces with 2 Ba and 1 Hg, edges with 3 Pb and 3 Hg, and corners with 4 Ba, 4 Pb and 4 Hg. Through its 3 O and 3 Br, Pb shares a face with 1 Hg, edges with 3 Ba, 2 Pb and 2 Hg, and corners with 4 Ba, 4 Pb (Pb–Br–Pb 130°) and 2 Hg. Through its 2 O and 4 Br, Hg shares faces with 1 Ba and 1 Pb, edges with 3 Ba, 2 Pb and 2 Hg, and corners with 4 Ba and 2 Pb.", "The formation energy is relative to bcc Ba, fcc Pb, solid Hg, O₂ molecules and solid Br₂.", "No moments survive from a start with parallel spins.", "The band gap is indirect, from the zone-boundary point k = (1, 0, 0) to the zone-boundary point k = (0, 0, 0.5). The least direct gap lies at the zone-boundary point k = (0, 0, 0.5). Here k is in the reciprocal axes of the conventional cell."], "on_the_method": {"known_error": "On compounds with a large volume per atom in our tests, it missed measured formation enthalpies by 0.06 eV per atom and volumes by 1.7% on average. Its competing phases and elements may have used any of our builds. Put on one zero, their energies agreed within 0.13 meV per atom in nine of ten, but about one magnetic run in fifty ended in another state."}}, "run_times": {"relaxation_and_ground_state": ["The learned potential PET-MAD, first guess at the structure, which DFT may not use (7 atoms): 16 s on 4 vCPUs (AMD EPYC).", "r²SCAN+rVV10 single point, 2 runs (7 atoms): 9 s (45 k-points) and 23 s (60 k-points, spin-polarised) on 4 vCPUs (Intel Xeon).", "r²SCAN+rVV10 relaxation (7 atoms, 60 k-points, 7 steps): 27 s on 4 vCPUs (Intel Xeon).", "r²SCAN+rVV10 relaxation (7 atoms, 240 k-points, 2 steps): 6 s on 16 vCPUs (AMD EPYC).", "r²SCAN+rVV10 single point with band energies, 2 runs (7 atoms, 60 k-points): 21 s (bands at 50 k-points) and 47 s (bands at 107 k-points) on 4 vCPUs (Intel Xeon).", "r²SCAN+rVV10+SOC single point with band energies, 2 runs (7 atoms, 45 k-points): 4 s (bands at 12 k-points) and 6 s (with a search for the band edges over many further k-points) on 16 vCPUs (AMD EPYC).", "Together these used 14 vCPU-minutes."]}}